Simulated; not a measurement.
{"series": "Crystals of M2(C8H13O3)2(OiPr)6 (C8H13O3 is CC([O-])=CC(=O)OC(C)(C)C; OiPr is CC(C)[O-])", "what_changes": "the metal M, or the crystal's form", "about": "These values are gathered from the members' own records, and the series may have further members that aren't given here. A pair of members is compared in the methods that have both. The methods disagree on it if two put it in opposite orders, each by more than any stated margin, and it's otherwise too close to tell if one is within that margin. Signs are counted likewise. A percentage is null where the mean size is within the margin. Agreement between methods doesn't show that they're right.", "quantities": [{"quantity": "the static energy of sublimation, in kJ/mol", "methods_and_checks": ["Plane-wave PAW DFT in VASP 6.6.1, at 520 eV, without spin–orbit coupling. rev-vdW-DF2 relaxed the crystal, with its cell and in its starting symmetry unless a mode at Γ proved clearly unstable, and the free molecule. r²SCAN-D4, r²SCAN+rVV10 and, in all but the dearest crystals, PBE0-D4 are single points on those structures. The compound is taken to stay this crystal and to evaporate whole: melting, other crystal forms, the loss of a ligand and decomposition weren't calculated, so a value doesn't show that it can be sublimed. In a check against measurements, rev-vdW-DF2 met our marks for enthalpies and temperatures, but missed our mark for changes between like compounds. They're mostly halides, carbonyls, cyclopentadienyls and β-diketonates, with no amide or alkoxide. Some vibrations, single points and gases' shapes were redone after its first scores. On 69 measured crystals the enthalpy's mean error was 13% in rev-vdW-DF2, 13% in r²SCAN-D4, 19% in r²SCAN+rVV10 and 11% in PBE0-D4, with biases of +8%, +3%, +17% and +3%. Part of that is the measurements', as two of one compound differ by 13% on average, in the 39 that have several. In rev-vdW-DF2 the change between 92 like pairs was off by 14 kJ/mol (81% of its mean size), with the right sign in 40 of the 53 changes of 10 kJ/mol or more. On 29, the kelvins at which a measured pressure is reached were off by 8%, 12%, 8% and 12%, in that order of methods, and the pressures by a mean 1.0, 1.6, 1.0 and 1.7 powers of ten. For the 16 metal-organics, hypothetical packings included, log10 of the calculated pressure over the measured one averaged +1.2, +1.9, +0.1 and +2.4, and 9 M(acac)3's entropies of sublimation were 12 to 20% too high, which r²SCAN+rVV10's high enthalpies offset. Hypothetical packings were off by 24% in 25 enthalpies and 15% in 6 temperatures, in rev-vdW-DF2. The worst temperature, ZrBr4's, was off by -44%."], "members": [{"member": "Ti2(C8H13O3)2(OiPr)6 in P-1, hypothetical, packed as its analogue in COD 7204674", "rev-vdW-DF2": 166.2, "r²SCAN-D4": 138.6, "r²SCAN+rVV10": 170.2, "PBE0-D4": 133.2}, {"member": "Zr2(C8H13O3)2(OiPr)6 in P-1, COD 7204674", "note": "Free ZrC17H34O6 (the monomer) has 2 modes under 15 cm⁻¹ in size. Unless it's only a group's turning, such a mode swings too far in the harmonic model, and each may overstate the pressure two to four times.", "rev-vdW-DF2": 184.5, "r²SCAN-D4": 158.2, "r²SCAN+rVV10": 190.7, "PBE0-D4": 150.1}], "agreement": {"margin": 2.0, "all methods": {"on_each_member's_sign": {"agree": 2, "disagree": 0}, "on_each_pair's_order": {"agree": 1, "disagree": 0}}, "r²SCAN-D4 against rev-vdW-DF2": {"on_each_member's_sign": {"agree": 2, "disagree": 0}, "on_each_pair's_order": {"agree": 1, "disagree": 0}, "mean_difference": -27.0, "mean_absolute_difference_as_percent_of_the_mean_size": 15.4, "mean_absolute_difference_in_changes_between_members_as_percent_of_their_mean_size": 7.1}, "r²SCAN+rVV10 against rev-vdW-DF2": {"on_each_member's_sign": {"agree": 2, "disagree": 0}, "on_each_pair's_order": {"agree": 1, "disagree": 0}, "mean_difference": 5.1, "mean_absolute_difference_as_percent_of_the_mean_size": 2.9, "mean_absolute_difference_in_changes_between_members_as_percent_of_their_mean_size": 12.0}, "PBE0-D4 against rev-vdW-DF2": {"on_each_member's_sign": {"agree": 2, "disagree": 0}, "on_each_pair's_order": {"agree": 1, "disagree": 0}, "mean_difference": -33.7, "mean_absolute_difference_as_percent_of_the_mean_size": 19.2, "mean_absolute_difference_in_changes_between_members_as_percent_of_their_mean_size": 7.7}}}]}